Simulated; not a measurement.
{"series": "Responses to fields and strains: ZrO2 with 4 X on cation sites, in a cell of 32 formula units, as a (111) film at 0% strain", "what_changes": "the element X", "about": "These values are gathered from the members' own records, and the series may have further members that aren't given here. A pair of members is compared in the methods that have both. The methods disagree on it if two put it in opposite orders, each by more than any stated margin, and it's otherwise too close to tell if one is within that margin. Signs are counted likewise. A percentage is null where the mean size is within the margin. Agreement between methods doesn't show that they're right.", "quantities": [{"quantity": "the polar phase's static permittivity normal to the film", "methods_and_checks": ["DFT, for one domain at 0 K, from structures that the learned potential PET-MAD proposed. Each functional has its own relaxations. Against measurements, the static permittivity of stress-free cells in r²SCAN+rVV10 had errors of −31 to +145% (8 values) in HfO2 and its alloys and −11 to +27% (6 values) in ZrO2 and its alloys."], "members": [{"member": "Ce", "r²SCAN+rVV10": 27.9, "r²SCAN": 28.8, "PBEsol": 29.4, "LDA": 27.6}, {"member": "Ti", "r²SCAN+rVV10": 29.3, "r²SCAN": 33.2, "PBEsol": 30.4, "LDA": 28.1}], "agreement": {"margin": 0.3, "all methods": {"on_each_member's_sign": {"agree": 2, "disagree": 0}, "on_each_pair's_order": {"agree": 1, "disagree": 0}}, "r²SCAN against r²SCAN+rVV10": {"on_each_member's_sign": {"agree": 2, "disagree": 0}, "on_each_pair's_order": {"agree": 1, "disagree": 0}, "mean_difference": 2.4, "mean_absolute_difference_as_percent_of_the_mean_size": 8.4, "mean_absolute_difference_in_changes_between_members_as_percent_of_their_mean_size": 214.3}, "PBEsol against r²SCAN+rVV10": {"on_each_member's_sign": {"agree": 2, "disagree": 0}, "on_each_pair's_order": {"agree": 1, "disagree": 0}, "mean_difference": 1.3, "mean_absolute_difference_as_percent_of_the_mean_size": 4.5, "mean_absolute_difference_in_changes_between_members_as_percent_of_their_mean_size": 28.6}, "LDA against r²SCAN+rVV10": {"on_each_member's_sign": {"agree": 2, "disagree": 0}, "on_each_pair's_order": {"agree": 1, "disagree": 0}, "mean_difference": -0.75, "mean_absolute_difference_as_percent_of_the_mean_size": 2.6, "mean_absolute_difference_in_changes_between_members_as_percent_of_their_mean_size": 64.3}}}, {"quantity": "the polar phase's e33, in C/m²", "methods_and_checks": ["DFT, for one domain at 0 K, from structures that the learned potential PET-MAD proposed. Each functional has its own relaxations. Signs are for an axis along the polarisation, as counted from the fluorite structure. This quantity wasn't checked against measurements in HfO2 or ZrO2."], "members": [{"member": "Ce", "r²SCAN+rVV10": -1.75, "r²SCAN": -1.51, "PBEsol": -1.58, "LDA": -1.79}, {"member": "Ti", "r²SCAN+rVV10": -2.9, "r²SCAN": -2.65, "PBEsol": -2.56, "LDA": -2.2}], "agreement": {"margin": 0.015, "all methods": {"on_each_member's_sign": {"agree": 2, "disagree": 0}, "on_each_pair's_order": {"agree": 1, "disagree": 0}}, "r²SCAN against r²SCAN+rVV10": {"on_each_member's_sign": {"agree": 2, "disagree": 0}, "on_each_pair's_order": {"agree": 1, "disagree": 0}, "mean_difference": 0.245, "mean_absolute_difference_as_percent_of_the_mean_size": 10.5, "mean_absolute_difference_in_changes_between_members_as_percent_of_their_mean_size": 0.9}, "PBEsol against r²SCAN+rVV10": {"on_each_member's_sign": {"agree": 2, "disagree": 0}, "on_each_pair's_order": {"agree": 1, "disagree": 0}, "mean_difference": 0.255, "mean_absolute_difference_as_percent_of_the_mean_size": 11.0, "mean_absolute_difference_in_changes_between_members_as_percent_of_their_mean_size": 14.8}, "LDA against r²SCAN+rVV10": {"on_each_member's_sign": {"agree": 2, "disagree": 0}, "on_each_pair's_order": {"agree": 1, "disagree": 0}, "mean_difference": 0.33, "mean_absolute_difference_as_percent_of_the_mean_size": 15.9, "mean_absolute_difference_in_changes_between_members_as_percent_of_their_mean_size": 64.3}}}, {"quantity": "the polar phase's d33 with its plane clamped, in pm/V", "methods_and_checks": ["DFT, for one domain at 0 K, from structures that the learned potential PET-MAD proposed. Each functional has its own relaxations. Signs are for an axis along the polarisation, as counted from the fluorite structure. This quantity wasn't checked against measurements in HfO2 or ZrO2."], "members": [{"member": "Ce", "r²SCAN+rVV10": -2.63, "r²SCAN": -2.92, "PBEsol": -2.28, "LDA": -1.75}, {"member": "Ti", "r²SCAN+rVV10": -4.82, "r²SCAN": -6.93, "PBEsol": -4.08, "LDA": -2.34}], "agreement": {"margin": 0.05, "all methods": {"on_each_member's_sign": {"agree": 2, "disagree": 0}, "on_each_pair's_order": {"agree": 1, "disagree": 0}}, "r²SCAN against r²SCAN+rVV10": {"on_each_member's_sign": {"agree": 2, "disagree": 0}, "on_each_pair's_order": {"agree": 1, "disagree": 0}, "mean_difference": -1.2, "mean_absolute_difference_as_percent_of_the_mean_size": 32.2, "mean_absolute_difference_in_changes_between_members_as_percent_of_their_mean_size": 83.1}, "PBEsol against r²SCAN+rVV10": {"on_each_member's_sign": {"agree": 2, "disagree": 0}, "on_each_pair's_order": {"agree": 1, "disagree": 0}, "mean_difference": 0.545, "mean_absolute_difference_as_percent_of_the_mean_size": 14.6, "mean_absolute_difference_in_changes_between_members_as_percent_of_their_mean_size": 17.8}, "LDA against r²SCAN+rVV10": {"on_each_member's_sign": {"agree": 2, "disagree": 0}, "on_each_pair's_order": {"agree": 1, "disagree": 0}, "mean_difference": 1.68, "mean_absolute_difference_as_percent_of_the_mean_size": 45.1, "mean_absolute_difference_in_changes_between_members_as_percent_of_their_mean_size": 73.1}}}, {"quantity": "the tetragonal phase's static permittivity normal to the film, with its fourfold axis at about 55° to the film's normal", "methods_and_checks": ["DFT, for one domain at 0 K, from structures that the learned potential PET-MAD proposed. Each functional has its own relaxations. Against measurements, the static permittivity of stress-free cells in r²SCAN+rVV10 had errors of −31 to +145% (8 values) in HfO2 and its alloys and −11 to +27% (6 values) in ZrO2 and its alloys."], "members": [{"member": "Ce", "r²SCAN+rVV10": 47.0, "r²SCAN": 54.8, "PBEsol": 48.4, "LDA": 38.1}, {"member": "Ti", "note": "In r²SCAN+rVV10, r²SCAN and PBEsol the tetragonal cell has distorted with the cell's own period, and only 68 to 79% of the Hf and Zr that could have eight bonds keep them. That can halve its permittivity.", "r²SCAN+rVV10": 49.1, "r²SCAN": 57.8, "PBEsol": 54.3, "LDA": 46.8}], "agreement": {"margin": 0.5, "all methods": {"on_each_member's_sign": {"agree": 2, "disagree": 0}, "on_each_pair's_order": {"agree": 1, "disagree": 0}}, "r²SCAN against r²SCAN+rVV10": {"on_each_member's_sign": {"agree": 2, "disagree": 0}, "on_each_pair's_order": {"agree": 1, "disagree": 0}, "mean_difference": 8.25, "mean_absolute_difference_as_percent_of_the_mean_size": 17.2, "mean_absolute_difference_in_changes_between_members_as_percent_of_their_mean_size": 42.9}, "PBEsol against r²SCAN+rVV10": {"on_each_member's_sign": {"agree": 2, "disagree": 0}, "on_each_pair's_order": {"agree": 1, "disagree": 0}, "mean_difference": 3.3, "mean_absolute_difference_as_percent_of_the_mean_size": 6.9, "mean_absolute_difference_in_changes_between_members_as_percent_of_their_mean_size": 181.0}, "LDA against r²SCAN+rVV10": {"on_each_member's_sign": {"agree": 2, "disagree": 0}, "on_each_pair's_order": {"agree": 1, "disagree": 0}, "mean_difference": -5.6, "mean_absolute_difference_as_percent_of_the_mean_size": 11.7, "mean_absolute_difference_in_changes_between_members_as_percent_of_their_mean_size": 314.3}}}]}